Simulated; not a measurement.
{"formula": "Ir2MnAl", "space_group": "Fm-3m", "property": "Mössbauer parameters", "of": {"nucleus": "193Ir"}, "method": {"name": "r²SCAN", "program": "dft", "known_error": "These runs use the DFT code's usual PAW data, as the ground state did."}, "notes": ["The hyperfine field rests on the calculated magnetic order, leaves out its orbital and dipolar parts, which can be as large, and isn't given as a value. It has hardly been tested at this nucleus, and may be several times off.", "Spin–orbit coupling is left out, which can move the gradients at and beside Ir. In our tests it moved some heavy elements' by next to nothing, and Bi's in Bi₂Se₃ by over half.", "The gradients are those of the magnetic state, whose order, uneven filling of the orbitals or slight distortion can give a site a gradient or an asymmetry that the structure's symmetry forbids.", "The remaining notes are on the crystal's structure and ground state.", "r²SCAN can give a metal moments that are too large, or that the real one lacks, and can choose the wrong order."], "caution": "The crystal's structure or ground state is in some doubt; see the notes after the results.", "structure": {"cell": {"a": 6.032}, "sites": [["Ir", "8c", 0.25, 0.25, 0.25], ["Mn", "4a", 0, 0, 0], ["Al", "4b", 0.5, 0.5, 0.5]], "relaxed_in": "r²SCAN", "starting_structure": "a calculated one from the Materials Project"}, "values": {"sites": {"Ir": {"isomer_shift_mm_per_s": -0.32, "quadrupole_splitting_mm_per_s": 0.23, "Vzz_1e21_V_per_m2": 1.52, "asymmetry": 0, "Vzz_axis": "along ⟨111⟩ (along its bonds to Al and Mn)", "contact_hyperfine_field_T": null}}}, "ground_state": {"method": "r²SCAN", "program": "dft", "energy_above_hull_meV_per_atom": 18, "magnetic_order": "antiferromagnetic"}, "notes_on_the_results": {"notes": ["The parameters are for atoms at rest. Velocities are for the γ ray of 73 keV. The splitting has the sign of eQVzz, for the ground level's tabulated quadrupole moment Q of +751 mb (Stone, IAEA, INDC(NDS)-0833, 2021).", "At Ir the calculation gives a contact hyperfine field of size 12.4 T.", "By Löwdin's projections in the DFT code, Ir's d orbitals hold 8.18 electrons, and dxy + dx²−y² − (dxz + dyz)/2 − dz² is +0.02, with z along the axis of Vzz. These counts move charge from anions to cations, so they compare only between sites with like neighbours, and to about 0.03 electron. A positive imbalance makes Vzz more positive, but uneven p orbitals, which aren't counted, often outweigh it.", "The isomer shift is against Ir metal, from the density at the nucleus by a straight line that is fitted to the measured shifts of 7 sites. So few sites make the known error itself unsure, and five of them are complex ions, which we calculated in salts of our own choice.", "The structure's symmetry would allow no gradient at Ir, but the magnetic order, or a distortion too slight to be shown, breaks that symmetry.", "The remaining notes are on the crystal's structure and ground state.", "In its magnetic order, a distortion shifts atoms by up to 0.01 Å, which is averaged out in the structure that is given."]}, "run_times": {"this_property": ["r²SCAN single point with electric field gradients (8 atoms, 4,000 k-points, spin-polarised): 44 s on 16 vCPUs (Intel Xeon).", "r²SCAN single point with electric field gradients on a coarser k-mesh as a check (8 atoms, 1,728 k-points, spin-polarised): 88 s on 4 vCPUs (Intel Xeon).", "r²SCAN single point (8 atoms, 864 k-points, spin-polarised): 66 s on 4 vCPUs (AMD EPYC).", "Together these used 22 vCPU-minutes."]}}